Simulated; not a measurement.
{"formula": "VBr2", "space_group": "R-3m", "property": "orbital make-up of the electronic states", "method": {"name": "r²SCAN+U+rVV10 (U = 1 eV on V), with Löwdin's projections of the states", "program": "our DFT code", "known_error": "In our tests on eleven compounds of Cr to Ni, VASP's U, which acts on other orbitals than our DFT code's, gave the d states 1 to 9 points more of the valence edge, in one made the lowest empty state another band's, and moved the d states' centre up by up to 0.4 eV and the anion's p down by up to 0.6 in the five where those were compared, while another choice of orbitals often changes a share by 10 to 60% of itself."}, "notes": ["Our DFT code projects the states on free atoms' orbitals, made orthogonal by Löwdin's method, and our own script averages over energy, so counts and shares are approximate.", "A shell's centre is the mean energy of the middle 80% of its filled states, over all its element's atoms, and its marks are the means around their 10% and 90% points. Its count includes its share of the bonds, so a formally empty shell has one too.", "Energies are from the valence-band top, and states are counted down to −17 eV. A shell may have gaps between its marks, so its centre is a mean and needn't be a level. Weight in a distant band can pull a mark far out, and the centre too.", "The U lowers the filled states of the shell that it acts on and raises the empty ones, so these figures depend on its size.", "The shares of the highest filled and the lowest empty state are means over any states that are degenerate with them. Those within 0.3 eV can differ, since a flatter band nearby can outweigh that state.", "The rest of the states lies in shells that aren't named, such as most elements' outer s, or in no orbital, as between the atoms. Most metals' empty p shells aren't projected on, so their neighbours' counts and shares take in part of that weight.", "These states are calculated without spin–orbit coupling, which would split Br 4p.", "The remaining notes are on the crystal's structure and ground state.", "A non-collinear magnetic order, of which none was calculated, may be lower.", "In our tests on five chlorides and bromides, the gap in r²SCAN with a U was up to 1.5 eV too narrow.", "r²SCAN+U+rVV10 can choose the wrong magnetic order, or give one to a crystal that really has none."], "caution": "The crystal's structure or ground state is in some doubt; see the notes after the results.", "values": {"filled_shells": {"V 3d": {"electrons_per_atom": 3.7, "centre_eV": -0.92, "lower_mark_eV": -3.8, "upper_mark_eV": -0.1}, "Br 4p": {"electrons_per_atom": 5.4, "centre_eV": -3.33, "lower_mark_eV": -4.7, "upper_mark_eV": -2.1}}, "shares_within_0.3_eV_of_the_valence_band_top_percent": {"V 3d": 87, "Br 4p": 12, "the rest": 1}, "shares_within_0.3_eV_of_the_conduction_band_bottom_percent": {"V 3d": 81, "Br 4p": 14, "the rest": 5}, "shares_of_the_highest_filled_state_percent": {"V 3d": 82, "Br 4p": 17, "the rest": 1}, "shares_of_the_lowest_empty_state_percent": {"V 3d": 82, "Br 4p": 11, "the rest": 7}}, "structure": {"cell": {"a": 3.772, "c": 18.752}, "sites": [["V", "3a", 0, 0, 0], ["Br", "6c", 0, 0, 0.2531]], "relaxed_in": "r²SCAN+U+rVV10 (U = 1 eV on V)", "starting_structure": "a guess, made by putting other elements into another crystal's structure, and relaxing or resizing it with learned potentials"}, "ground_state": {"method": "r²SCAN+U+rVV10", "program": "our DFT code", "energy_above_hull_meV_per_atom": 0, "magnetic_order": "antiferromagnetic"}, "notes_on_the_results": {"notes": ["The remaining notes are on the crystal's structure and ground state.", "In its magnetic order, a distortion strains the crystal by up to 0.4% and shifts atoms by up to 0.03 Å, which is averaged out in the structure that is given."]}, "run_times": {"this_property": ["Our DFT code, r²SCAN+U+rVV10 single point with density of states (12 atoms, 4×4×4 k-mesh, 648-point k-mesh for the density of states, spin-polarised): 62 s on 16 vCPUs (Intel Xeon)."]}}